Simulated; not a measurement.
{"kind": "a ferroelectric domain wall's energy and its barrier to moving", "material": "HfO₂", "phase": "the polar orthorhombic phase (Pca2₁), with its long axis a, its polar and spacer layers of oxygen stacked along b, and its polar axis c. Its non-polar parent is taken as the cubic fluorite", "condition": "a bulk crystal strained across its polar axis, by +1% in both directions, with c relaxed, as in a film", "wall": "180° wall on (010), with the tetragonal pattern reversed and the polar layers in register, which is locally Pbca", "domains": "B is A under the operation (a,b,−c) about a cation's site of the cubic fluorite. The tetragonal pattern is the oxygen columns' alternating shift along a.", "route": "As the wall moves, each oxygen stays within its own tetrahedron of cations. A layer at the wall can shear into the monoclinic phase, which may be lower, and isn't counted as a form of this wall.", "method": "Plane-wave PAW DFT at 0 K, with no applied field and no zero-point energy, in our DFT code, whose builds are named with the runs below. The main method is r²SCAN+rVV10, on whose forces the structures were relaxed. The periodic cell has 132 sites and two walls, and is 56 Å long. Its first two vectors are the single domain's, and its third was free, under that domain's own stress, so that the energies are enthalpies. The two domains were joined at a plane and relaxed, from 1 start. The learned potential PET-MAD then relaxed 15 shaken or shifted copies of one wall, and found no other low form that passed our tests, which bar a sheared one. The step is a climbing elastic band of 9 images, on which one wall moves by 5.07 Å to its next like place, everywhere at once. PET-MAD relaxed 4 starting paths, and DFT 2 of them, with steps that the potential proposed. The barrier counts from the wall's own form, and a band can pass a monoclinic layer that lies lower than its images show. For those starts and steps, a rough term for long-range electric fields was added to the potential. All that was done again in r²SCAN and PBEsol, each from its own relaxed crystal. The values in LDA and HSE06 are single points on the main method's structures, stretched to each one's own lattice, which tend to agree better than separate relaxations would. Our DFT code's energies are on a 4×4×1 k-mesh through Γ, where the relaxations had it shifted, at a cutoff of 540 eV (510 in HSE06). Its search for lower electronic states was on for each of those points, which were closed shells, without spin. A real wall moves far more easily, by small nuclei and with the help of heat.", "numerical_checks": "In a few early wurtzites and PbTiO₃, VASP's wall energies and barriers on the same structures lay within 3% of these. In 19 walls a search three times as wide changed no energy by over 0.1%, and lowered no barrier by over 3.4 mJ/m² (7%). In short cells of 17 wurtzites and PbTiO₃ the RPA's wall energies lay 3 to 14% over r²SCAN's, and its barriers within 9%. In AgI, CuI and CuBr its energies were 25 to 290% higher, and its barriers up to 41%. In nine fluorites its energies lay within 3%, but for the Pbca wall's, which were about 10 mJ/m² (35 to 71%) lower, and its barriers were up to 54% higher. In longer cells GaN's values moved by under 1%, and the energy and barrier of PbTiO₃'s 90° wall by 1.5 and 11%.", "series": ["The 180° wall on (010), with the tetragonal pattern reversed and the polar layers in register, which is locally Pbca, moving so that each oxygen stays within its own tetrahedron of cations, in bulk HfO₂ that is strained across its polar axis, changing the biaxial strain"], "lab_check": "No measured wall energy, barrier or binding energy was found for HfO₂ or ZrO₂, so these values are unchecked. Of the first twelve 180° walls calculated in Hf₀.₅Zr₀.₅O₂, the main method's lowest is the one that is locally Pbca, which is the one that has been imaged (PMC8814215). That is a weak test, since earlier calculations agree. A preprint's line scans find more La at two of HfO₂'s walls than in the domains (arXiv:2603.15041), and our mark, set beforehand, was that La paired with a vacancy binds by over 0.05 eV at more than half of the walls. It does so at four of the six that were calculated, one of them by only 0.07 eV, and the other two give no binding, since the vacancy hops. That too is weak, as it tests only a sign, and our rule for telling a hop was settled after those runs.", "wall_energy_mJ_per_m2": {"r²SCAN+rVV10": -16.8, "r²SCAN": -3.2, "PBEsol": -11.7, "LDA": -22.4, "HSE06": 3.2}, "barrier_to_one_step_mJ_per_m2": {"r²SCAN+rVV10": 664.1, "r²SCAN": 641.3, "PBEsol": 595.2, "LDA": 635.3, "HSE06": 602.0}, "agreement": "The methods disagree on the sign of the wall's energy, and span 114% of the largest value. The methods agree on the sign of the barrier, and span 10% of the largest value.", "frame": "The wall lies in the xy plane, with the domain A above it and B below, and a step moves it upwards, so that B grows. From the non-polar parent, A's cations are shifted against its anions towards +x, and B's towards −x, and at a 90° wall both towards +z as well. A row is a line of atoms along x.", "in_r²SCAN+rVV10": {"single_domain": {"lattice_Å": {"a": 5.284, "b": 5.068, "c": 5.013}, "tensile_stress_GPa": {"a": 4.7, "b": 4.8, "c": 0.0}, "change_of_polarisation_as_the_wall_passes_by_Berry_phases_µC_per_cm2": 101.3}, "expansion_across_the_wall_pm": -3, "offset_of_A's_cation_lattice_from_B's_along_x_and_y_pm": [-9, 0], "rows_across_the_wall": {"columns": "element, height above the wall (Å), shift along x (Å) from the middle of its four cations in the cubic parent", "rows": ["O -7.6 0.561", "O -7.6 0.563", "O -5.1 -0.002", "O -5.1 -0.003", "O -2.5 0.590", "O -2.5 0.601", "O 0.0 0.014", "O 0.0 -0.014", "O 2.5 -0.601", "O 2.5 -0.590", "O 5.1 0.003", "O 5.1 0.002", "O 7.6 -0.562", "O 7.6 -0.561"]}, "bonds_and_charges": {"about": "An ion's neighbours are the counter-ions within 1.27 times the mean of its three shortest bonds.", "in_a_domain": {"O": {"least_and_most_Bader_charge": [-1.37, -1.36]}, "Hf": {"ions_by_number_of_neighbours": {"7": 4}, "shortest_mean_longest_bond_Å": [2.038, 2.153, 2.257], "least_and_most_Bader_charge": [2.74, 2.74]}}, "within_2.9_Å_of_the_wall": {"O": {"least_and_most_Bader_charge": [-1.37, -1.36]}, "Hf": {"ions_by_number_of_neighbours": {"7": 4}, "shortest_mean_longest_bond_Å": [2.04, 2.151, 2.217], "least_and_most_Bader_charge": [2.73, 2.74]}}, "the_same_at_the_top_of_the_step": {"Hf": {"ions_by_number_of_neighbours": {"7": 4, "8": 2}, "shortest_mean_longest_bond_Å": [2.038, 2.181, 2.457], "least_and_most_Bader_charge": [2.72, 2.76]}, "O": {"least_and_most_Bader_charge": [-1.38, -1.35]}}}, "step": {"wall's_area_in_the_cell_Å2": 26.5, "images'_energies_meV": [0, 97, 717, 1098, 659, 53, 654, 1098, 720, 109, 0], "share_of_the_step's_dipole_by_formal_charges": [0.0, 0.04, 0.18, 0.34, 0.47, 0.5, 0.52, 0.66, 0.81, 0.95, 1.0], "furthest_move": "O, by 1.76 Å", "order": "The cell's 2 moving rows go one after another.", "field_that_would_tilt_every_image_below_the_start_to_first_order_MV_per_cm": 46.0}}, "in_r²SCAN": {"lattice_Å": {"a": 5.299, "b": 5.08, "c": 5.03}, "tensile_stress_GPa": {"a": 4.4, "b": 4.7, "c": 0.0}, "change_of_polarisation_as_the_wall_passes_by_Berry_phases_µC_per_cm2": 96.6}, "in_PBEsol": {"lattice_Å": {"a": 5.28, "b": 5.068, "c": 5.011}, "tensile_stress_GPa": {"a": 4.4, "b": 4.6, "c": 0.0}, "change_of_polarisation_as_the_wall_passes_by_Berry_phases_µC_per_cm2": 102.0}, "band_edges": {"about": "On the k-mesh, with the potentials lined up in the middles of the domains.", "r²SCAN+rVV10": {"gap_of_a_single_domain_eV": 4.974, "gap_of_the_cell_with_walls_eV": 4.865, "shifts_of_its_valence_and_conduction_edges_eV": [-0.01, -0.11]}, "HSE06": {"gap_of_a_single_domain_eV": 6.104, "gap_of_the_cell_with_walls_eV": 5.993, "shifts_of_its_valence_and_conduction_edges_eV": [-0.01, -0.12]}}, "structure_in_r²SCAN+rVV10": {"about": "The atoms within 5.5 Å of the plane where the domains were joined, in Å.", "cell": [[5.013, 0.0, 0.0], [0.0, 5.284, 0.0], [0.0, 0.0, 55.683]], "atoms": ["O 1.299 1.414 -4.859", "O 3.805 1.227 -4.859", "O 1.298 4.058 -5.253", "O 3.804 3.867 -5.253", "Hf 0.049 2.816 -3.876", "Hf 2.556 -0.175 -3.876", "O 1.879 0.681 -2.144", "O 4.386 1.961 -2.144", "O 1.890 3.323 -2.904", "O 4.397 4.602 -2.904", "Hf 0.023 0.181 -1.170", "Hf 2.529 2.460 -1.169", "O 1.270 1.379 0.217", "O 3.777 1.262 0.217", "O 1.242 3.904 -0.220", "O 3.749 4.021 -0.220", "Hf -0.017 2.823 1.166", "Hf 2.490 -0.181 1.166", "O 0.623 1.960 2.900", "O 3.129 0.682 2.900", "O 0.633 4.603 2.140", "O 3.140 3.322 2.140", "Hf -0.043 0.175 3.873", "Hf 2.463 2.466 3.872", "O 1.215 1.225 5.250", "O 3.721 1.417 5.249", "O 1.214 3.869 4.855", "O 3.721 4.056 4.856"]}, "run_times": ["r²SCAN+rVV10 relaxation of the unit cell in our DFT code, with starts or steps proposed by the learned potential PET-MAD, and its Berry phases, 2 runs (12 atoms): 72 to 73 s each on 8 vCPUs (AMD EPYC).", "r²SCAN+rVV10 relaxations and elastic bands of a clean wall in our DFT code, with starts or steps proposed by the learned potential PET-MAD and a rough term for long-range fields (132 atoms): 13,233 s on 16 vCPUs (AMD EPYC).", "r²SCAN+rVV10 single points in our DFT code, with a search for lower electronic states (132 atoms): 1,372 s on 16 vCPUs (AMD EPYC).", "LDA relaxation of the unit cell in our DFT code, with starts or steps proposed by the learned potential PET-MAD, and its Berry phases, 2 runs (12 atoms): 55 to 124 s each on 8 vCPUs (AMD EPYC).", "LDA single points in our DFT code, with a search for lower electronic states (132 atoms): 401 s on 16 vCPUs (AMD EPYC).", "HSE06 relaxation of the unit cell in our DFT code, with starts or steps proposed by the learned potential PET-MAD, 2 runs (12 atoms): 63 to 126 s each on 8 vCPUs (AMD EPYC).", "HSE06 single points in our DFT code, with a search for lower electronic states (132 atoms): 166 s on one H200.", "r²SCAN relaxation of the unit cell in our DFT code, with starts or steps proposed by the learned potential PET-MAD, and its Berry phases, 2 runs (12 atoms): 61 to 86 s each on 8 vCPUs (AMD EPYC).", "r²SCAN relaxations and elastic bands of a clean wall in our DFT code, with starts or steps proposed by the learned potential PET-MAD and a rough term for long-range fields (132 atoms): 10,677 s on 16 vCPUs (Intel Xeon).", "r²SCAN single points in our DFT code, with a search for lower electronic states (132 atoms): 1,303 s on 16 vCPUs (AMD EPYC).", "PBEsol relaxation of the unit cell in our DFT code, with starts or steps proposed by the learned potential PET-MAD, and its Berry phases, 2 runs (12 atoms): 63 to 69 s each on 8 vCPUs (AMD EPYC).", "PBEsol relaxations and elastic bands of a clean wall in our DFT code, with starts or steps proposed by the learned potential PET-MAD and a rough term for long-range fields (132 atoms): 7,871 s on 16 vCPUs (AMD EPYC).", "PBEsol single points in our DFT code, with a search for lower electronic states (132 atoms): 409 s on 16 vCPUs (AMD EPYC)."]}